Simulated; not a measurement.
{"formula": "Sr8Pd2P", "space_group": "C2/m", "property": "electric field gradients and quadrupole couplings", "method": {"name": "r²SCAN+rVV10", "program": "dft", "known_error": "In our tests on 74 crystals, 83 quadrupole couplings of various elements lay typically 10% from the measured ones, and within 25% four times in five, though small ones can be far off."}, "notes": ["The gradients are for atoms at rest. Vzz is the tensor's principal value of largest size. A coupling is the size of eQVzz/h, for the isotope's tabulated quadrupole moment Q (Stone, IAEA, INDC(NDS)-0833, 2021). A site's number counts its element's sites in the structure's order."], "caution": "Some of these results are doubtful; see the notes after them.", "values": {"sites": {"Sr1": {"Vzz_1e21_V_per_m2": 5.97, "asymmetry": 0.97, "isotope": "87Sr", "quadrupole_coupling_size_MHz": 44.0, "highest_NQR_line_MHz": 6.74}, "Sr2": {"Vzz_1e21_V_per_m2": -4.22, "asymmetry": 0.74, "Vzz_axis": "at 34° to its shortest bond (to Pd)", "isotope": "87Sr", "quadrupole_coupling_size_MHz": 31.1, "highest_NQR_line_MHz": 4.95}, "Sr3": {"Vzz_1e21_V_per_m2": -6.88, "asymmetry": 0.13, "Vzz_axis": "towards a neighbouring P", "isotope": "87Sr", "quadrupole_coupling_size_MHz": 50.7, "highest_NQR_line_MHz": 8.45}, "Pd": {"Vzz_1e21_V_per_m2": null}, "P": {"Vzz_1e21_V_per_m2": 2.74, "asymmetry": 0.35}}}, "structure": {"cell": {"a": 12.996, "b": 9.637, "c": 7.409, "beta": 101.17}, "sites": [["Sr", "4i", 0.1719, 0, 0.3168], ["Sr", "4i", 0.4275, 0, 0.7321], ["Sr", "8j", 0.1313, 0.1921, 0.8176], ["Pd", "4i", 0.3278, 0, 0.0594], ["P", "2a", 0, 0, 0]], "relaxed_in": "r²SCAN+rVV10", "starting_structure": "a calculated one from the Alexandria database"}, "ground_state": {"method": "r²SCAN+rVV10", "program": "dft", "energy_above_hull_meV_per_atom": 116, "magnetic_order": "none"}, "notes_on_the_results": {"notes": ["In 10²¹ V/m², Vzz comes out as +4.41 (asymmetry 0.91) at Pd. That isn't given as a value, since it's what is left of large parts that cancel, on which our codes have disagreed.", "At P, a coarser mesh of k-points may change the gradient by up to a quarter, or by 0.04 × 10²¹ V/m² where it is small.", "Where the asymmetry is near 1, Vzz's sign and axis say little."]}, "run_times": {"this_property": ["r²SCAN+rVV10 single point with electric field gradients, 2 runs (11 atoms): 18 s (192 k-points) and 34 s (448 k-points) on 16 vCPUs (Intel Xeon)."]}}